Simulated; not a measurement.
{"formula": "C2H8Cl2MnN4O2", "space_group": "Iba2", "property": "dielectric response", "method": {"name": "r²SCAN+rVV10 finite displacements for the vibrations and the Born charges, by forces and Berry phases, and HSE06 perturbation theory for the electronic permittivity, at 0 K, in its magnetic order", "program": "dft", "known_error": "In our tests of this method on magnetic insulators in which HSE06 gave a value, most of them with a U, the electronic permittivity was typically 5% from the measured one (12 crystals, whose mean errors reached 10%), and the static one typically 7% (15, many measured at room temperature, whose mean errors reached 21%), but no tested crystal was molecular or hydrogen-bonded or was made of layers or chains."}, "notes": ["Harmonic stretches of bonds to H lie several per cent above the real ones.", "Any group that turns in the real crystal, and would add to the static permittivity, is held here in one orientation.", "The indices and the reflectance, at normal incidence, hold well below the gap and above the vibrations, and the polarisability is by Clausius and Mossotti's relation. A single permittivity is a mean over directions, and the single index and the reflectance follow from the mean electronic permittivity. The principal indices are listed lowest first, and the birefringence is their spread.", "Tensors have x along a and y in the plane of a and b, and a Born tensor is that of the atom at its site's listed position, with a row for each direction of the field. An element's sites are numbered in the structure's order.", "The listed frequencies are harmonic, at Γ and transverse, with each degenerate set given once. Stability away from Γ wasn't calculated.", "The static permittivity is for a cell that keeps its shape, so it leaves out any part from a piezoelectric strain.", "The remaining notes are on the crystal's structure and ground state.", "Without a U, the gap in r²SCAN+rVV10 of a compound with moments on an open d shell can be several times too narrow.", "r²SCAN+rVV10 can choose the wrong magnetic order, or give one to a crystal that really has none."], "caution": "Some of these results are doubtful; see the notes after them.", "structure": {"cell": {"a": 8.901, "b": 12.64, "c": 7.122}, "sites": [["Mn", "4a", 0, 0, 0.0004], ["C", "8c", 0.0717, 0.2411, 0.0105], ["O", "8c", 0.0207, 0.165, 0.5097], ["N", "8c", 0.0352, 0.3323, 0.0955], ["N", "8c", 0.2034, 0.2344, 0.9213], ["H", "8c", 0.0645, 0.3377, 0.6622], ["H", "8c", 0.1064, 0.3947, 0.0983], ["H", "8c", 0.2294, 0.1629, 0.866], ["H", "8c", 0.2117, 0.2133, 0.4453], ["Cl", "8c", 0.2076, 0.0108, 0.2486]], "relaxed_in": "r²SCAN+rVV10", "starting_structure": "a measured one from the Crystallography Open Database"}, "values": {"static_permittivity": 6.36, "electronic_permittivity": 2.66, "ionic_permittivity": 3.7, "refractive_index": 1.63, "principal_refractive_indices": [1.602, 1.646, 1.647], "birefringence": 0.045, "reflectance_below_the_gap": 0.058, "electronic_polarisability_Å3_per_formula_unit": 17.1, "static_permittivity_tensor": [[5.58, 0, 0], [0, 4.7, 0], [0, 0, 8.79]], "electronic_permittivity_tensor": [[2.71, 0, 0], [0, 2.71, 0], [0, 0, 2.57]], "born_charges_e": [{"site": "Mn", "mean": 2.3, "tensor": [[1.96, 0.21, 0], [-0.08, 2.44, 0], [0, 0, 2.51]]}, {"site": "C", "mean": 1.94, "tensor": [[2.21, 0.4, -0.74], [0.62, 2.48, 0.62], [-0.86, 0.64, 1.12]]}, {"site": "O", "mean": -1.55, "tensor": [[-1.65, 0.68, 0.04], [0.63, -2.27, -0.07], [-0.08, -0.09, -0.73]]}, {"site": "N1", "mean": -1.08, "tensor": [[-0.78, 0.18, -0.01], [0.14, -1.49, -0.43], [0.06, -0.47, -0.96]]}, {"site": "N2", "mean": -1.16, "tensor": [[-1.6, -0.16, 0.47], [-0.12, -0.84, -0.01], [0.43, -0.01, -1.05]]}, {"site": "H1", "mean": 0.41, "tensor": [[0.49, 0.18, 0.01], [0.17, 0.29, -0.05], [0.1, -0.08, 0.46]]}, {"site": "H2", "mean": 0.45, "tensor": [[0.47, 0.23, 0.17], [0.24, 0.48, 0.01], [0.21, 0.06, 0.4]]}, {"site": "H3", "mean": 0.44, "tensor": [[0.2, 0, -0.01], [0.01, 0.64, 0.14], [0, 0.18, 0.48]]}, {"site": "H4", "mean": 0.55, "tensor": [[0.88, 0.4, -0.14], [0.23, 0.39, 0.07], [-0.12, 0.11, 0.39]]}, {"site": "Cl", "mean": -1.16, "tensor": [[-1.21, -0.04, 0.06], [0.06, -0.91, 0.01], [0.07, 0.04, -1.35]]}], "infrared_active_frequencies_cm-1": [67, 72, 81, 87, 88, 92, 105, 111, 112, 114, 118, 123, 127, 133, 134, 150, 150, 160, 160, 174, 175, 183, 194, 203, 214, 257, 260, 287, 291, 305, 334, 422, 526, 534, 542, 547, 553, 559, 564, 598, 600, 619, 629, 631, 697, 729, 732, 765, 779, 783, 1035, 1038, 1040, 1075, 1077, 1080, 1158, 1160, 1167, 1502, 1503, 1517, 1588, 1591, 1609, 1634, 1638, 1646, 1653, 1677, 1684, 3359, 3362, 3388, 3489, 3489, 3490, 3528, 3531, 3533, 3626, 3627, 3629], "permittivity_that_each_adds": [0.01, 0.14, 0.02, 0.23, 0.06, 0.02, 0.03, 0.02, 0.0, 0.01, 0.03, 0.03, 0.07, 0.02, 0.39, 0.04, 0.03, 0.44, 0.05, 0.22, 0.08, 0.01, 0.0, 0.0, 0.33, 0.0, 0.0, 0.01, 0.09, 0.04, 0.75, 0.13, 0.04, 0.01, 0.01, 0.04, 0.01, 0.0, 0.02, 0.02, 0.0, 0.01, 0.0, 0.03, 0.0, 0.0, 0.0, 0.0, 0.0, 0.0, 0.0, 0.0, 0.0, 0.0, 0.0, 0.0, 0.01, 0.0, 0.0, 0.01, 0.01, 0.0, 0.02, 0.02, 0.0, 0.0, 0.03, 0.01, 0.02, 0.0, 0.0, 0.01, 0.0, 0.0, 0.0, 0.0, 0.0, 0.01, 0.0, 0.0, 0.0, 0.0, 0.01], "other_optical_frequencies_cm-1": [77, 81, 113, 127, 143, 174, 181, 200, 226, 276, 408, 500, 542, 594, 614, 727, 787, 1033, 1071, 1170, 1530, 1592, 1633, 1691, 3382, 3493, 3530, 3627], "highest_polar_longitudinal_frequency_cm-1": 3642}, "ground_state": {"method": "r²SCAN+rVV10", "program": "dft", "energy_above_hull_meV_per_atom": 25, "magnetic_order": "antiferromagnetic"}, "notes_on_the_results": {"notes": ["Those differ slightly, which adds to the error of any difference between the runs, and can by itself fail a check.", "Perturbation theory here doesn't take r²SCAN with spin, so the electronic permittivity is HSE06's, on the same structure. The field's k-mesh was a little too coarse. So HSE06's response is corrected by half of the change that PBEsol+U shows from that mesh to a converged one, since HSE06's electronic permittivity changed by about that share in our tests. Uncorrected, the mean electronic permittivity is 2.65.", "Of the 3.70 that the ions add to the mean permittivity, 0.75 comes from the vibration at 334 cm⁻¹ (kinetic energy 89% H), 0.44 from that at 160 cm⁻¹ (62% Cl, 14% Mn and 11% N) and 0.39 from that at 134 cm⁻¹ (25% Mn, 24% O, 24% N and 20% Cl). The lowest vibration that adds 0.1 or more is at 72 cm⁻¹ (33% Cl, 26% O and 23% N), and adds 0.14. The polar vibrations' mean frequency, weighted by what each adds and taken over inverse squares, is 153 cm⁻¹.", "The lowest optical vibration's kinetic energy is 41% N, 31% Mn and 13% Cl, and the highest one's 90% H.", "For comparison, the crystal was relaxed again and calculated wholly in PBEsol, with a U of 3.9 eV on Mn, without dispersion forces. Its volume there is 3.6% larger. Its gap on the k-mesh is then 4.54 eV. That gives a mean electronic permittivity of 2.79 and a static one of 6.16, with the lowest vibration at 62 cm⁻¹. That relaxation, and any run in PBEsol with phonons or Berry phases, count in this record's times, but not in its values.", "The remaining notes are on the crystal's structure and ground state.", "Its volume ends 5% smaller than in the measured structure from which it began. The calculation leaves out thermal and zero-point expansion."]}, "run_times": {"this_property": ["r²SCAN+rVV10 finite-difference Γ-point phonons with their ground state (38 atoms, 32 k-points, spin-polarised): 42 min on 16 vCPUs (Intel Xeon).", "r²SCAN+rVV10 single point with Berry-phase polarisation, 58 runs (38 atoms, 4×4×4 k-mesh, spin-polarised): 19 to 92 s each on 16 vCPUs, summing to 45 min.", "HSE06 single point (38 atoms, 8 k-points, spin-polarised): 74 s on 16 vCPUs (Intel Xeon).", "HSE06 DFPT permittivity and Born charges with their ground state (38 atoms, 8 k-points, spin-polarised): 16 min on 32 vCPUs (Intel Xeon).", "PBEsol+U single point, 2 runs (38 atoms, spin-polarised): 7 s (32 k-points) and 45 s (128 k-points) on 16 vCPUs.", "PBEsol+U single point with band energies, 5 runs (38 atoms, spin-polarised): from 36 s (5×5×5 k-mesh, bands at 48 k-points) to 2.4 min (128 k-points, bands at 78 k-points) on 16 vCPUs (Intel Xeon), summing to 6.9 min.", "PBEsol+U DFPT permittivity and Born charges with their ground state (38 atoms, 8 k-points, spin-polarised): 43 s on 16 vCPUs (AMD EPYC).", "PBEsol+U DFPT permittivity and Born charges with their ground state (38 atoms, 32 k-points, further k-points of its own for the field's response, spin-polarised): 2.1 min on 16 vCPUs (Intel Xeon).", "PBEsol+U relaxation, 2 runs (38 atoms, spin-polarised): 29 s (32 k-points, 12 steps) and 50 s (5×5×5 k-mesh, 2 steps) on 16 vCPUs.", "PBEsol+U DFPT Γ-point phonons, permittivity and Born charges with their ground state (38 atoms, 3×3×3 k-mesh, further k-points of its own for the field's response, spin-polarised): 6.2 min on 16 vCPUs (Intel Xeon).", "Together these used 36 vCPU-hours."]}}